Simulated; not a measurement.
{"title": "SiHCl₃(g) → SiHCl₂* + Cl*, at the two atoms of one dimer (bare Si and bare Si) on otherwise H-covered Si(001)-2×1, with one Ge atom in the nearest like top site that isn't bonded to the site", "sort": "dissociative adsorption", "process": "epitaxy on Si from the vapour, or its doping, pretreatment or contamination", "equation": "SiHCl₃(g) → SiHCl₂* + Cl*", "surface": "H-covered Si(001)-2×1, with one Ge atom in the nearest like top site that isn't bonded to the site: rows of dimers, eight to a cell. Each dangling bond bears H, except at the reacting site. The site is the two atoms of one dimer (Si and Si), which are bare. What it costs to uncover a site isn't counted. In the equation, * marks a group on the surface.", "molecules": ["trichlorosilane"], "series": [{"series": "dissociative adsorption, as a guest atom changes (reaction: SiHCl₃(g) → SiHCl₂* + Cl*; crystal: Si; face: (001)-2×1; cover of the other sites: H; at the two atoms of one dimer (bare Si and bare Si))", "what_changes": "a guest atom", "here": "with one Ge atom in the nearest like top site that isn't bonded to the site"}, {"series": "dissociative adsorption, as the reaction changes (crystal: Si; face: (001)-2×1; cover of the other sites: H; a guest atom: with one Ge atom in the nearest like top site that isn't bonded to the site; at the two atoms of one dimer (bare Si and bare Si))", "what_changes": "the reaction", "here": "SiHCl₃(g) → SiHCl₂* + Cl*"}], "method": {"slab": "The slab has 7 atomic layers, and was built at the bulk's r²SCAN+rVV10 lattice constants. Its lowest two layers are held, as is the underside's ending of H. The top's reconstruction and cover were chosen, and weren't tested against others. For this record DFT relaxed all but the 64 held atoms of the slab's 158 (GeSi₁₁₁H₄₆), in a periodic cell of 15.37 by 15.37 Å at 90° (2.36 nm²) that is 27.5 Å high.", "dft": "Plane-wave PAW DFT in our DFT code, with a cutoff of 510 eV (around which the plane waves fade out), the single k-point (0.25, 0.25), Gaussian smearing of 0.02 eV and a dipole correction. Each gas is one molecule in a box, at the same cutoff. Structures were converged on r²SCAN+rVV10's own forces, to 0.03 eV/Å unless a doubt says otherwise, by our optimiser, in which a learned potential only chooses the next point. Each energy is then a single point with a search for lower electronic states, magnetic ones included. The values in HSE06-D3(BJ), rev-vdW-DF2 and RPBE are such single points on r²SCAN+rVV10's structures, and not those methods' own minima or saddles. RPBE has no dispersion term, so can put a state that dispersion binds, as it does a large adsorbed molecule, far too high.", "search": "Paths were searched with the potential PET-MAD (PET-MAD-S 1.6, learned from r²SCAN without spin), with D3(BJ) added. From 2 choices of reacting atoms it relaxed 112 poses with the bonds half made, tried to climb from 16 of them to saddles, and drove the bonds from 10 other starts, and found 8 paths, repeats included. 2 of the lowest paths were then tried in DFT. The record gives one that runs downhill from the gas if there is one, and otherwise the lowest, preferring those without side reactions. Each saddle has a negative curvature in DFT, and was followed down on both sides. A lower path, or another reaction altogether, may exist. Any barrier between the gas and the path's start wasn't searched for in DFT.", "clusters": "A value “on a cluster” is the slab's in HSE06-D3(BJ), plus the named method's less HSE06-D3(BJ)'s on H13Cl3Si10, which is cut from each structure around the reacting atoms, with H on its 12 cut bonds. A gas is its own cluster. Those runs are our DFT code's, all-electron and scalar-relativistic, with the functionals in x2c-TZVPPall with added diffuse functions, and with no counterpoise correction. Whatever the cluster leaves out, such as most of a molecule's binding by dispersion, stays the hybrid's. As a test of the cut, the change from r²SCAN+rVV10 to HSE06-D3(BJ) in the barrier differs by 0.00 eV between cluster and slab, or 1% of that value.", "zero_point_terms": "They are harmonic, from the vibrations of 11 atoms at and around the reacting bonds, with all the others held. Each is for r²SCAN+rVV10's own states, and needn't suit a method whose value is between others.", "warnings": "The optimiser's points go through the program's interface for dynamics, which can warn of a trajectory's energy whenever the search jumps to an unrelated structure. A real change of electronic state at a given structure shows against its single point, and is then listed as a doubt."}, "known_errors": ["This sort of step missed our check against measurements. Against 3 measured activation energies of hydrides' and HCl's sticking on Si(001) and Ge(001), with zero-point terms added and the lowest of our mechanisms for each, r²SCAN+rVV10 was off by 0.33 eV on average (98% of their mean size), and too low in each. On the same structures the error was 0.26 eV (77%) in HSE06-D3(BJ), 0.21 eV (62%) in rev-vdW-DF2, 0.19 eV (57%) in RPBE. An apparent activation energy of sticking is only a rough measure of the saddle's energy from the gas.", "In 94 random steps of this kind, a second search with two to four times the tries found a path more than 0.1 eV lower, or one with no barrier, in 6, where barriers averaged 1.0 eV. Six slower ones hadn't ended, and neither search can find a mechanism that wasn't among its routes.", "On our structures, mostly of non-metals, VASP's single points repeated 133 of r²SCAN+rVV10's barriers to 0.008 eV on average (1% of their mean size), and 159 reaction energies to 0.012 eV (1%). A finer k-mesh moved such values by under 0.01 eV on average (under 1%), and by 0.17 eV at most.", "Energies are electronic ones, extrapolated to no smearing, with no zero-point, thermal or entropy terms and no spin–orbit coupling. They hold for this slab and coverage, and the slab's size wasn't varied for this case."], "reacting_bonds": {"site_and_mechanism": "SiHCl₂ goes to a surface Si atom and Cl to the other", "bonds_to_form": ["Si159–Si11", "Cl160–Si12"], "bonds_to_break": ["Si159–Cl160"]}, "outcome": "One saddle was found on the path.", "values": [{"quantity": "barrier", "definition": "The energy of the saddle less that of the path's start.", "eV": {"r²SCAN+rVV10": 0.18, "HSE06-D3(BJ)": 0.14, "rev-vdW-DF2": 0.19, "RPBE": 0.29, "ωB97M-V on a cluster": 0.21}, "agreement": "The slab's 3 methods with dispersion span 0.05 eV, or 28% of r²SCAN+rVV10's value.", "zero_point_term_to_add_eV": {"r²SCAN+rVV10": -0.01}}, {"quantity": "saddle's energy from the gas", "definition": "The energy of the saddle less that of the reactants apart. It's negative where the saddle lies below the gas's level.", "eV": {"r²SCAN+rVV10": -0.18, "HSE06-D3(BJ)": -0.39, "rev-vdW-DF2": -0.18, "RPBE": 0.43, "ωB97M-V on a cluster": -0.29}, "agreement": "The slab's 3 methods with dispersion agree on the sign, and span 0.21 eV, or 117% of r²SCAN+rVV10's value. RPBE, without dispersion, has the opposite sign to r²SCAN+rVV10.", "zero_point_term_to_add_eV": {"r²SCAN+rVV10": 0.0}}, {"quantity": "reverse barrier", "definition": "The energy of the saddle less that of the path's end.", "eV": {"r²SCAN+rVV10": 2.23, "HSE06-D3(BJ)": 2.25, "rev-vdW-DF2": 2.08, "RPBE": 1.93, "ωB97M-V on a cluster": 2.25}, "agreement": "The slab's 3 methods with dispersion span 0.17 eV, or 8% of r²SCAN+rVV10's value.", "zero_point_term_to_add_eV": {"r²SCAN+rVV10": -0.03}}, {"quantity": "largest rise", "definition": "Each method's own largest rise from one state to a later one, between the reactants and the products, among the states that it calculated. In r²SCAN+rVV10 it's from the path's start to the saddle.", "eV": {"r²SCAN+rVV10": 0.18, "HSE06-D3(BJ)": 0.14, "rev-vdW-DF2": 0.19, "RPBE": 0.43, "ωB97M-V on a cluster": 0.21}, "agreement": "The slab's 3 methods with dispersion span 0.05 eV, or 28% of r²SCAN+rVV10's value.", "zero_point_term_to_add_eV": {"r²SCAN+rVV10": -0.01}}, {"quantity": "adsorption energy", "definition": "The energy of the path's start less that of the reactants apart. It's negative where the gas binds, before it reacts. Only places near the reacting sites were searched.", "eV": {"r²SCAN+rVV10": -0.37, "HSE06-D3(BJ)": -0.53, "rev-vdW-DF2": -0.38, "RPBE": 0.14, "ωB97M-V on a cluster": -0.5}, "agreement": "The slab's 3 methods with dispersion agree on the sign, and span 0.16 eV, or 43% of r²SCAN+rVV10's value. RPBE, without dispersion, has the opposite sign to r²SCAN+rVV10.", "zero_point_term_to_add_eV": {"r²SCAN+rVV10": 0.01}}, {"quantity": "reaction energy", "definition": "The energy of the path's end less that of the reactants apart. It's negative where the step releases energy. The product is the minimum in which this path ends, and may not be the lowest.", "eV": {"r²SCAN+rVV10": -2.42, "HSE06-D3(BJ)": -2.64, "rev-vdW-DF2": -2.27, "RPBE": -1.51, "ωB97M-V on a cluster": -2.54}, "agreement": "The slab's 3 methods with dispersion agree on the sign, and span 0.37 eV, or 15% of r²SCAN+rVV10's value. RPBE, without dispersion, has the same sign as r²SCAN+rVV10.", "zero_point_term_to_add_eV": {"r²SCAN+rVV10": 0.03}}, {"quantity": "reaction energy to the lowest product found", "definition": "The same equation's energy, to the lowest product of a separate search over sites and conformers, which a learned potential proposed and DFT relaxed. No path to that product was calculated. This case's series take this value. Its route or site, before it relaxed: SiHCl₂ goes to a surface Si atom and Cl to the other. In it Si11 is bonded to Si159, Si23, Si27 and Si12; Si12 is bonded to Cl160, Si28, Si24 and Si11; Si159 is bonded to H163, Cl162, Cl161 and Si11; Cl160 is bonded to Si12.", "eV": {"r²SCAN+rVV10": -2.49, "HSE06-D3(BJ)": -2.72, "rev-vdW-DF2": -2.34, "RPBE": -1.5}, "agreement": "The slab's 3 methods with dispersion agree on the sign, and span 0.38 eV, or 15% of r²SCAN+rVV10's value. RPBE, without dispersion, has the same sign as r²SCAN+rVV10."}], "rate_constants": {"about": "log₁₀ of rates in s⁻¹ over one saddle at one site, by harmonic transition-state theory. Each takes its method's energies, and r²SCAN+rVV10's quantum vibrations of the atoms that the zero-point terms cover, with those under 50 cm⁻¹ raised to that. The spread is that of the methods with dispersion. It isn't the whole error, since tunnelling, other paths, anharmonic motion and the other atoms' entropy are left out. None is given where a barrier is too low for the theory, or from a molecule that the method binds by under 3kT. They haven't been checked against measurements, and aren't rates of growth or etching.", "tables": [{"of": "From the gas over the saddle. It's for a free site and an ideal gas at 1 Torr, and holds while adsorbed molecules mostly desorb again. None is given where they would mostly fill the site.", "rates": [{"celsius": 400, "log10_per_second": {"r²SCAN+rVV10": 1.9, "HSE06-D3(BJ)": 3.5, "rev-vdW-DF2": 1.9, "RPBE": -2.6, "ωB97M-V on a cluster": 2.7}, "spread_in_decades": 1.6}, {"celsius": 600, "log10_per_second": {"r²SCAN+rVV10": 1.8, "HSE06-D3(BJ)": 3.0, "rev-vdW-DF2": 1.8, "RPBE": -1.7, "ωB97M-V on a cluster": 2.4}, "spread_in_decades": 1.2}, {"celsius": 800, "log10_per_second": {"r²SCAN+rVV10": 1.8, "HSE06-D3(BJ)": 2.8, "rev-vdW-DF2": 1.8, "RPBE": -1.1, "ωB97M-V on a cluster": 2.3}, "spread_in_decades": 1.0}, {"celsius": 1000, "log10_per_second": {"r²SCAN+rVV10": 1.8, "HSE06-D3(BJ)": 2.6, "rev-vdW-DF2": 1.8, "RPBE": -0.6, "ωB97M-V on a cluster": 2.2}, "spread_in_decades": 0.8}]}, {"of": "From the path's start over the saddle. The molecule can desorb instead, so this doesn't rank gases by how readily they react.", "rates": [{"celsius": 400, "log10_per_second": {"r²SCAN+rVV10": 10.5, "HSE06-D3(BJ)": 10.8, "rev-vdW-DF2": 10.4, "RPBE": null, "ωB97M-V on a cluster": 10.3}, "spread_in_decades": 0.5}, {"celsius": 600, "log10_per_second": {"r²SCAN+rVV10": 10.8, "HSE06-D3(BJ)": 11.0, "rev-vdW-DF2": 10.7, "RPBE": null, "ωB97M-V on a cluster": 10.6}, "spread_in_decades": 0.4}, {"celsius": 800, "log10_per_second": {"r²SCAN+rVV10": 11.0, "HSE06-D3(BJ)": 11.2, "rev-vdW-DF2": 10.9, "RPBE": null, "ωB97M-V on a cluster": 10.8}, "spread_in_decades": 0.4}, {"celsius": 1000, "log10_per_second": {"r²SCAN+rVV10": 11.1, "HSE06-D3(BJ)": 11.3, "rev-vdW-DF2": 11.0, "RPBE": null, "ωB97M-V on a cluster": 11.0}, "spread_in_decades": 0.3}]}, {"of": "Backwards from the path's end over the saddle.", "rates": [{"celsius": 400, "log10_per_second": {"r²SCAN+rVV10": -3.9, "HSE06-D3(BJ)": -4.0, "rev-vdW-DF2": -2.8, "RPBE": -1.6, "ωB97M-V on a cluster": -4.0}, "spread_in_decades": 1.2}, {"celsius": 600, "log10_per_second": {"r²SCAN+rVV10": -0.1, "HSE06-D3(BJ)": -0.2, "rev-vdW-DF2": 0.8, "RPBE": 1.7, "ωB97M-V on a cluster": -0.2}, "spread_in_decades": 1.0}, {"celsius": 800, "log10_per_second": {"r²SCAN+rVV10": 2.3, "HSE06-D3(BJ)": 2.3, "rev-vdW-DF2": 3.0, "RPBE": 3.7, "ωB97M-V on a cluster": 2.3}, "spread_in_decades": 0.7}, {"celsius": 1000, "log10_per_second": {"r²SCAN+rVV10": 4.0, "HSE06-D3(BJ)": 3.9, "rev-vdW-DF2": 4.6, "RPBE": 5.2, "ωB97M-V on a cluster": 3.9}, "spread_in_decades": 0.7}]}]}, "notes": ["HSE06-D3(BJ)'s values, and those on a cluster that build on them, are less sure, since the program warned of the surface before the step and the path's start (dispersion reference change)."], "states": {"about": "All of these are r²SCAN+rVV10's, unless a key names another method. An atom's number is its place in the cell, and a bonded neighbour is any atom within about 1.3 times the sum of the covalent radii, which at a saddle can be a mere contact. Energies count from the surface before the step, with any arriving gas far away. An imaginary wavenumber is from DFT's curvature along a direction that the optimiser's model gave, so its size is a lower limit. Stiff vibrations are the harmonic ones above 1300 cm⁻¹, of the atoms around the reacting bonds alone. Bader's charges are left out where their basins were doubtful, and on a slab with covalent bonds between like atoms, where their signs can mislead. Löwdin's are on another scale, and are too positive by the electrons that their orbitals miss, as their mean shows. A slab's gap and edges are those of the whole thin slab at its k-points, surface states and underside included, so they aren't the material's own. Those points omit Γ, so they can overstate even the slab's gap, and serve only to compare states. Where a molecule has no bound empty level, its LUMO is a state of its box. The dipole is the whole cell's, and is positive where its positive end is on top.", "in_order": [{"state": "the surface before the step", "is": "a minimum", "bonded_neighbours_Å": {"Si11": "Si12 2.30, Si23 2.37, Si27 2.38", "Si12": "Si11 2.30, Si28 2.33, Si24 2.33"}, "loewdin_charges_e": {"Si11": -0.14, "Si12": 0.22, "mean of all atoms": 0.04}, "gap_eV": {"r²SCAN+rVV10": 1.19, "HSE06-D3(BJ)": 1.58}, "band_edges_from_the_vacuum_eV": {"r²SCAN+rVV10": {"highest_filled": -5.16, "lowest_empty": -3.97}, "HSE06-D3(BJ)": {"highest_filled": -5.35, "lowest_empty": -3.77}}, "dipole_e_Å": 0.14}, {"state": "the arriving gas", "is": "a molecule of SiHCl₃", "lengths_Å": {"Si159–Cl160": 2.03}, "stiff_vibrations_per_cm": [2303], "bonded_neighbours_Å": {"Si159": "H163 1.47, Cl162 2.03, Cl160 2.03, Cl161 2.03", "Cl160": "Si159 2.03"}, "loewdin_charges_e": {"Si159": 1.09, "Cl160": -0.22, "mean of all atoms": 0.07}, "homo_lumo_gap_eV": {"r²SCAN+rVV10": 7.45, "HSE06-D3(BJ)": 8.21}}, {"state": "the path's start", "is": "a minimum", "energy_eV": -0.37, "lengths_Å": {"Si159–Si11": 4.01, "Cl160–Si12": 3.08, "Si159–Cl160": 2.06}, "stiff_vibrations_per_cm": [2314], "bonded_neighbours_Å": {"Si11": "Si12 2.33, Si23 2.38, Si27 2.38", "Si12": "Si11 2.33, Si28 2.33, Si24 2.33", "Si159": "H163 1.46, Cl161 2.02, Cl162 2.03, Cl160 2.06", "Cl160": "Si159 2.06"}, "loewdin_charges_e": {"Si11": -0.19, "Si12": 0.24, "Si159": 1.07, "Cl160": -0.19, "mean of all atoms": 0.04}, "gap_eV": {"r²SCAN+rVV10": 1.33, "HSE06-D3(BJ)": 1.73}, "dipole_e_Å": 0.26}, {"state": "the saddle", "is": "a saddle", "energy_eV": -0.18, "lengths_Å": {"Si159–Si11": 3.08, "Cl160–Si12": 2.4, "Si159–Cl160": 2.16}, "angles_deg": {"Cl160–Si159–Si11": 82, "Si159–Cl160–Si12": 102}, "imaginary_wavenumber_per_cm": 100, "stiff_vibrations_per_cm": [2304], "bonded_neighbours_Å": {"Si11": "Si12 2.36, Si23 2.37, Si27 2.37", "Si12": "Si28 2.34, Si24 2.34, Si11 2.36, Cl160 2.40", "Si159": "H163 1.46, Cl161 2.03, Cl162 2.07, Cl160 2.16", "Cl160": "Si159 2.16, Si12 2.40"}, "loewdin_charges_e": {"Si11": -0.22, "Si12": 0.28, "Si159": 0.99, "Cl160": -0.08, "mean of all atoms": 0.04}, "gap_eV": {"r²SCAN+rVV10": 1.66, "HSE06-D3(BJ)": 2.08}, "dipole_e_Å": 0.14}, {"state": "the path's end", "is": "a minimum", "energy_eV": -2.42, "lengths_Å": {"Si159–Si11": 2.34, "Cl160–Si12": 2.08, "Si159–Cl160": 4.39}, "stiff_vibrations_per_cm": [2213], "bonded_neighbours_Å": {"Si11": "Si159 2.34, Si23 2.35, Si27 2.36, Si12 2.43", "Si12": "Cl160 2.08, Si28 2.35, Si24 2.36, Si11 2.43", "Si159": "H163 1.48, Cl162 2.05, Cl161 2.07, Si11 2.34", "Cl160": "Si12 2.08"}, "loewdin_charges_e": {"Si11": -0.04, "Si12": 0.39, "Si159": 0.8, "Cl160": -0.24, "mean of all atoms": 0.04}, "gap_eV": {"r²SCAN+rVV10": 1.97, "HSE06-D3(BJ)": 2.42}, "dipole_e_Å": -0.06}]}, "structures": {"about": "Positions in Å of the reacting groups and the atoms that hold them, with the vacuum along +z. The slab is periodic in its plane, so two bonded atoms may be printed a cell apart. The minima and saddles are r²SCAN+rVV10's.", "the path's start": "Si11 8.24 7.70 15.23; Si12 10.47 7.69 14.56; Si23 7.80 5.85 13.80; Si24 11.42 5.72 13.76; Si27 7.81 9.56 13.80; Si28 11.42 9.65 13.75; Si159 10.48 7.63 18.56; Cl160 12.03 7.71 17.22; Cl161 9.65 5.78 18.49; Cl162 11.23 7.97 20.40; H163 9.50 8.66 18.21", "the saddle": "Si11 8.28 7.70 15.19; Si12 10.58 7.69 14.69; Si23 7.79 5.84 13.80; Si24 11.43 5.72 13.75; Si27 7.80 9.56 13.79; Si28 11.43 9.65 13.74; Si159 9.44 8.07 18.02; Cl160 11.30 7.73 16.98; Cl161 8.45 6.35 18.45; Cl162 10.31 8.57 19.83; H163 8.78 9.32 17.64", "the path's end": "Si11 8.41 7.69 14.99; Si12 10.84 7.69 14.95; Si23 7.80 5.77 13.77; Si24 11.43 5.75 13.75; Si27 7.79 9.61 13.76; Si28 11.42 9.62 13.75; Si159 7.32 7.68 17.06; Cl160 11.70 7.71 16.84; Cl161 5.95 6.13 17.06; Cl162 8.57 7.42 18.66; H163 6.53 8.91 17.31"}, "run_times": ["relaxations with the learned potential PET-MAD and D3(BJ) (158 atoms): 57 s on 8 vCPUs (AMD EPYC).", "search for the step's paths with the learned potential PET-MAD and D3(BJ) (163 atoms): 2,128 s on 16 vCPUs (AMD EPYC).", "r²SCAN+rVV10 relaxation in our DFT code, with the learned potential PET-MAD choosing the steps, 7 runs (158 to 163 atoms): 61 to 147 s each on 16 vCPUs (AMD EPYC).", "r²SCAN+rVV10 single point in our DFT code, with a search for lower electronic states, 10 runs (158 to 163 atoms): 103 to 234 s each on 16 vCPUs (AMD EPYC, AMD EPYC 9755, Intel Xeon 6975P-C).", "r²SCAN+rVV10 relaxation of a molecule in our DFT code, with the learned potential PET-MAD choosing the steps (5 atoms): 15 s on 8 vCPUs (AMD EPYC).", "r²SCAN+rVV10 single point of a molecule in our DFT code, with a search for lower electronic states (5 atoms): 18 s on 8 vCPUs (AMD EPYC).", "r²SCAN+rVV10 search for saddles and their ends in our DFT code, with the learned potential PET-MAD choosing the steps (163 atoms): 649 s on 16 vCPUs (AMD EPYC).", "search for the lowest product with the learned potential PET-MAD and D3(BJ) (163 atoms): 287 s on 16 vCPUs (Intel Xeon).", "rev-vdW-DF2 single point in our DFT code, with a search for lower electronic states, 2 runs (158 to 163 atoms): 66 to 172 s each on 16 vCPUs (AMD EPYC, AMD EPYC 9755).", "RPBE single point in our DFT code, with a search for lower electronic states, 2 runs (158 to 163 atoms): 54 to 133 s each on 16 vCPUs (AMD EPYC, AMD EPYC 9755).", "HSE06-D3(BJ) single point in our DFT code, with a search for lower electronic states (163 atoms): 31 s on one H100.", "ωB97M-V single point in our DFT code, with a search for lower electronic states (163 atoms): 93 s on one H100.", "rev-vdW-DF2 single point of a molecule in our DFT code, with a search for lower electronic states (5 atoms): 12 s on 8 vCPUs (AMD EPYC).", "RPBE single point of a molecule in our DFT code, with a search for lower electronic states (5 atoms): 7 s on 8 vCPUs (AMD EPYC).", "HSE06-D3(BJ) single point of a molecule in our DFT code, with a search for lower electronic states (5 atoms): 16 s on 8 vCPUs (AMD EPYC).", "HSE06-D3(BJ) single point in our DFT code, with a search for lower electronic states (158 atoms): 22 s on one H200.", "rev-vdW-DF2 single points on 3 structures in our DFT code, with a search for lower electronic states (163 atoms): 225 s on 16 vCPUs (AMD EPYC).", "RPBE single points on 3 structures in our DFT code, with a search for lower electronic states (163 atoms): 164 s on 16 vCPUs (AMD EPYC).", "HSE06-D3(BJ) single points on 3 structures in our DFT code, with a search for lower electronic states (163 atoms): 64 s on one H200.", "r²SCAN+rVV10 force constants by finite differences in our DFT code, 4 runs (158 to 163 atoms): 538 to 809 s each on 16 vCPUs (AMD EPYC).", "r²SCAN+rVV10 force constants by finite differences in our DFT code (5 atoms): 65 s on 8 vCPUs (AMD EPYC).", "single points of a molecule or a capped cluster in HSE06-D3(BJ), ωB97M-V, r²SCAN+rVV10, in a triple-zeta basis, in our DFT code, 5 runs (5 to 26 atoms): 5 to 37 s each on 8 vCPUs (AMD EPYC)."]}